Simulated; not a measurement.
{"formula": "SrIr2", "space_group": "Fd-3m", "property": "surface energy and work function", "of": {"face": "(3 1 1)", "terminations": ["Ir, with Sr at 0.87 Å beneath it as cut", "Sr, with 3 Ir at 0.29 Å beneath it as cut"]}, "method": {"name": "r²SCAN on a slab", "program": "dft", "known_error": "In our r²SCAN tests on four faces of Fe and Ni, work functions were 0.25 to 1.0 eV too low, and Fe's mean surface energy matched measurement; other magnets' are untested."}, "notes": ["Those differ slightly, which adds to the error of any difference between the runs, and can by itself fail a check.", "The slab was started in the crystal's magnetic order, and no other was tried at the face.", "The surface stress is rough: in our test on one face of a metal, it went from 0.8 to 1.9 N/m with the mesh and the thickness.", "The cut breaks 30.5 Sr–Ir (3.19 Å), 14.2 Ir–Ir (2.72 Å) and 6.1 Sr–Sr (3.33 Å) bonds per nm², for the two new faces together.", "The slab's two sides differ, so its energy and stress are their means, and any pair of numbers is in the order of the terminations.", "The slab is bare and stoichiometric. A learned potential (PET-OMat) chose its cut and starting positions, from which r²SCAN relaxed it, with its middle held. A reconstruction may have been missed, and no other thickness was tried.", "The values leave out spin–orbit coupling.", "The remaining notes are on the crystal's structure and ground state.", "A real form can lie above another if it is made at high pressure or temperature. DFT can also misrank two forms, as r²SCAN puts rutile above anatase, and hcp Co above bcc."], "caution": "The crystal's structure or ground state is in some doubt; see the notes after the results.", "structure": {"origin_choice": 2, "cell": {"a": 7.7}, "sites": [["Sr", "8a", 0.125, 0.125, 0.125], ["Ir", "16d", 0.5, 0.5, 0.5]], "relaxed_in": "r²SCAN", "starting_structure": "a calculated one from the Materials Project", "slab": {"atoms": 30, "thickness_A": 11.6, "surface_cell": {"a": 5.44, "b": 9.43, "gamma": 106.8}}}, "values": {"mean_surface_energy_J_per_m2": 1.49, "work_function_eV": [3.67, 3.05], "mean_tensile_surface_stress_averaged_over_directions_N_per_m": 1.4, "outer_atoms_move_out_from_slab_middle_A": [{"Ir": -0.38}, {"Sr": 0.34}]}, "ground_state": {"method": "r²SCAN", "program": "dft", "energy_above_hull_meV_per_atom": 52, "magnetic_order": "ferromagnetic"}, "notes_on_the_results": {"notes": ["Another cut of this face gives 1.43 J/m².", "The remaining notes are on the crystal's structure and ground state.", "The crystal lies 52 meV per atom above another structure of this formula, one from our own calculations in space group P4_132.", "DFT often gives a metal weak moments that the real one lacks, so this one's may not be real.", "Spin–orbit coupling takes the ground state's density of states at the Fermi level from 0.63 to 0.91 per eV per atom. So large a change may come from a sharp peak, and is then unreliable.", "Spin–orbit coupling takes the ground state's largest spin moment from 0.26 to 0.15 μB."]}, "run_times": {"this_property": ["The learned potential PET-OMat, first guess at the structure, which DFT may not use (6 atoms): 7 s on 4 vCPUs (AMD EPYC).", "The learned potential PET-OMat, screening and relaxations of candidate slabs, 3 runs (at most 96 atoms): from 45 s (1 face) to 3.0 min (7 faces) on 16 vCPUs (AMD EPYC), summing to 5.1 min.", "r²SCAN relaxation in a fixed cell, 6 runs (spin-polarised, cell with vacuum): from 56 s (18 atoms, 49 k-points, 4 steps) to 13 min (30 atoms, 28 k-points, 6 steps) on 16 vCPUs (AMD EPYC), summing to 23 min.", "r²SCAN single point, 2 runs (spin-polarised, cell with vacuum): 2.6 min (18 atoms, 100 k-points) and 6.5 min (36 atoms, 50 k-points) on 16 vCPUs (AMD EPYC).", "r²SCAN single point, 3 runs (6 atoms, spin-polarised): from 72 s (1,500 k-points) to 2.1 min (1,680 k-points) on 4 vCPUs (AMD EPYC), summing to 4.8 min.", "r²SCAN single point, 7 runs (spin-polarised): from 59 s (18 atoms, 100 k-points, cell with vacuum) to 7.7 min (30 atoms, 60 k-points, cell with vacuum) on 16 vCPUs (AMD EPYC), summing to 24 min.", "r²SCAN relaxation in a fixed cell (60 atoms, 16 k-points, spin-polarised, cell with vacuum, 10 steps): 3.8 h on 16 vCPUs (AMD EPYC).", "Together these used 77 vCPU-hours.", "These runs were for 6 cuts of its faces together."]}}